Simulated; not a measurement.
{"formula": "BiMn(AsO4)2", "space_group": "Imm2", "property": "surface energy and work function", "of": {"face": "(1 1 0)", "termination": "half a plane of O, with half a plane of BiAs at 0.92 Å, half a plane of O at 1.85 Å and 2 O at 2.50 Å beneath it as cut"}, "method": {"name": "r²SCAN on a slab", "program": "dft"}, "notes": ["The cut isn't flat, but goes round some atoms.", "The cut breaks 6.4 Bi–O (2.24 to 2.31 Å) and 6.4 Mn–O (2.15 to 2.29 Å) bonds per nm², for the two new faces together.", "The slab is bare and stoichiometric. A learned potential (PET-OMat) chose its cut and starting positions, from which r²SCAN relaxed it.", "The values leave out spin–orbit coupling.", "The remaining notes are on the crystal's structure and ground state.", "Without a U, r²SCAN can turn an insulating oxide or halide with moments into a metal.", "r²SCAN can give a metal moments that are too large, or that the real one lacks, and can choose the wrong order."], "caution": "Some of these results are doubtful; see the notes after them.", "structure": {"cell": {"a": 6.866, "b": 6.992, "c": 6.33}, "sites": [["Bi", "2a", 0, 0, 0], ["Mn", "2b", 0, 0.5, 0.2185], ["As", "2a", 0, 0, 0.4941], ["As", "2b", 0, 0.5, 0.7433], ["O", "4c", 0.1901, 0, 0.6696], ["O", "4c", 0.3204, 0, 0.064], ["O", "4d", 0, 0.1869, 0.3232], ["O", "4d", 0, 0.3235, 0.9276]], "relaxed_in": "r²SCAN", "starting_structure": "a calculated one from the Alexandria database", "slab": {"atoms": 72, "thickness_A": 14.7, "surface_cell": {"a": 6.33, "b": 9.8, "gamma": 90.0}}}, "values": {"surface_energy_J_per_m2": null, "work_function_eV": null}, "ground_state": {"method": "r²SCAN", "program": "dft", "energy_above_hull_meV_per_atom": 169, "magnetic_order": "antiferromagnetic"}, "notes_on_the_results": {"notes": ["More than 3.5 Å below the face, neighbouring atoms move 1.0 Å against each other as the slab relaxes, so it may no longer be a piece of this crystal. So its figures are unreliable, and none is given as a value.", "In r²SCAN+U (U = 1.7 eV on Mn) the crystal is a metal. Here it's relaxed and cut without the U, which our slabs keep only for closed shells, or for magnets with a clear gap. The slab's d or f electrons may still have settled in other orbitals than the crystal's, which isn't checked directly.", "The remaining notes are on the crystal's structure and ground state.", "The crystal's relaxation began in space group I-4m2 with 12 atoms in the primitive cell, and didn't keep that symmetry.", "The ground state's Fermi level lies about 0.4 eV below a gap of about 3.1 eV, with 2 holes between them for every 24 atoms."], "on_the_method": {"known_error": "None applies, since it gives no value."}}, "run_times": {"this_property": ["The learned potential PET-OMat, first guess at the structure, which DFT may not use (24 atoms): 11 s on 4 vCPUs (AMD EPYC).", "The learned potential PET-OMat, screening and relaxations of candidate slabs, 4 runs: from 4.0 min (at most 96 atoms, 1 face) to 14 min (at most 96 atoms, 9 faces) on 16 vCPUs (AMD EPYC), summing to 32 min.", "r²SCAN relaxation in a fixed cell, 4 runs (spin-polarised, cell with vacuum): from 3.9 min (48 atoms, 36 k-points, 10 steps) to 22 min (72 atoms, 24 k-points, 25 steps) on 16 vCPUs (AMD EPYC), summing to 41 min.", "r²SCAN single point, 7 runs (spin-polarised): from 77 s (24 atoms, 672 k-points) to 7.5 min (72 atoms, 54 k-points, cell with vacuum) on 16 vCPUs, summing to 28 min.", "Together these used 27 vCPU-hours.", "These runs were for 4 cuts of its faces together."]}}